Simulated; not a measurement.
{"formula": "SrYAuTe2Se", "space_group": "Cmcm", "property": "spin–orbit splittings at the band edges", "method": {"name": "r²SCAN with spin–orbit coupling", "program": "dft", "known_error": "In our tests on 11 semiconductors with no atom heavier than tellurium, r²SCAN's split-off energies were typically 5% under the measured ones (in Carrier and Wei, arXiv:cond-mat/0403409), while its gaps are usually too narrow, and its spin splittings have had only one test against measurement (Sakano et al., arXiv:1205.3005)."}, "notes": ["The bands, and so the gap, were made self-consistent with spin–orbit coupling, with no atom moved.", "The crystal has an inversion, which with time reversal keeps every level twofold, so no band's spins are split.", "Coordinates of k are in the reciprocal axes of the conventional cell.", "The remaining notes are on the crystal's structure and ground state.", "Without spin–orbit coupling, a narrow gap in r²SCAN+rVV10 of a compound of Sb, Te, Hg or Tl can be too wide as well as too narrow.", "With spin–orbit coupling a gap in r²SCAN+rVV10 is usually too narrow, so it needn't be nearer the real one than the gap without."], "caution": "Some of these results are doubtful; see the notes after them.", "structure": {"cell": {"a": 4.325, "b": 14.495, "c": 10.779}, "sites": [["Sr", "4c", 0, 0.2606, 0.25], ["Y", "4a", 0, 0, 0], ["Au", "4c", 0, 0.5267, 0.25], ["Te", "8f", 0, 0.3523, 0.5553], ["Se", "4c", 0, 0.9185, 0.25]], "relaxed_in": "r²SCAN+rVV10", "starting_structure": "a calculated one from the Open Quantum Materials Database"}, "values": {"r²SCAN_gap_without_the_coupling_eV": 1.05, "r²SCAN_gap_with_the_coupling_eV": 0.94, "valence_top_at": "Γ", "conduction_bottom_at": "zone-boundary point k = (0, 1, 0)", "valence_spin_splitting_meV": 0, "valence_spin_splitting_coefficient_α_eV_Å": 0, "conduction_spin_splitting_meV": 0, "conduction_spin_splitting_coefficient_α_eV_Å": 0}, "ground_state": {"method": "r²SCAN+rVV10", "program": "dft", "energy_above_hull_meV_per_atom": 63, "magnetic_order": "none"}, "notes_on_the_results": {"notes": ["Without the coupling, the valence edge at Γ has three levels within 391 meV. With it, the second pair of levels there lies 193 meV lower than the first, and the third 522 meV lower. The closest fit to one threefold level has a split-off energy of 302 meV. That doesn't count as a value, since levels so far apart may be unrelated, and fit by chance.", "Without the coupling, the conduction edge isn't a threefold level that lies clear of the other bands, so it gets no split-off energy."]}, "run_times": {"this_property": ["r²SCAN single point, 2 runs (12 atoms): 12 s (48 k-points) and 16 s (120 k-points) on 4 vCPUs (AMD EPYC).", "r²SCAN single point with band energies (12 atoms, 48 k-points, bands at 52 k-points): 10 s on 16 vCPUs (AMD EPYC).", "r²SCAN single point with band energies (12 atoms, 48 k-points, bands at 8 k-points): 13 s on 4 vCPUs (AMD EPYC).", "r²SCAN+SOC single point with band energies (12 atoms, 48 k-points, with a search for the band edges over many further k-points): 16 s on 16 vCPUs (AMD EPYC).", "Together these used 9.7 vCPU-minutes."]}}